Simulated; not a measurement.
{"formula": "Ti4GaSiN2", "space_group": "P-6m2", "property": "optical response and colour of a metal", "method": {"name": "r²SCAN", "program": "dft", "known_error": "In our tests on 21 metals, its reflectance near 633 nm missed the measured one by 4 percentage points in the median, but by 19 to 28 in copper, TiN and AuAl₂, and in an earlier test by 38 in VN."}, "notes": ["The spectrum is that of independent particles, without local fields or spin–orbit coupling. The free electrons' damping isn't calculated, but taken as 0.1 eV. The transitions between bands are smeared by 0.1 eV, and their lifetimes, which would smooth peaks and dips, are left out.", "A reflectance is a flat surface's at normal incidence, and the colour is that of its mirror reflection in daylight. They and ε are means over polarisations. The film is free-standing and has that mean ε, and the sunlight is AM1.5G. The sphere is far smaller than the wavelength, and a value for a range is a mean over photon energy. The dip is the lowest clear local minimum from 390 to 750 nm, and its place is only rough.", "The lowest plasmon is taken as the first energy at which ε₁ rises through zero with an ε₂ under 2, or under 5 if that zero is sharp. The strongest peak of energy loss can lie far higher. Over 8 eV ε₁ often grazes zero, so the plasmon can be many eV wide, and another zero could have counted. Its energy hasn't been tested against measurement."], "values": {"unscreened_plasma_energy_of_free_electrons_eV": 4.08, "least_unscreened_plasma_energy_over_polarisations_eV": 2.89, "polarisation_of_plasmon_and_onset": "across c", "lowest_plasmon_eV": 15.89, "interband_onset_eV": null, "reflectance_percent": {"450 nm": 51, "550 nm": 53, "633 nm": 51, "650 nm": 51}, "permittivity_at_633_nm": {"ε1": 2.7, "ε2": 19}, "dip_in_reflectance": {"wavelength_nm": 610, "reflectance_percent": 51}, "interband_ε2": {"0.5 eV": 60, "0.75 eV": 48, "1 eV": 36, "1.25 eV": 27, "1.5 eV": 23, "2 eV": 19, "3 eV": 13, "5 eV": 11}, "colour_CIELAB": {"L*": 78, "a*": -3, "b*": 1, "C*": 3}, "sunlight_absorbed_by_an_opaque_piece_percent": 43, "daylight_through_a_10_nm_film_percent": 22, "width_of_hyperbolic_range_eV": 0.0, "absorption_of_a_small_sphere_in_water_um2_per_um3": {"400 to 700 nm": 15, "700 to 1350 nm": 5.6}, "mean_interband_ε2_from_800_to_2500_nm": 37}, "structure": {"cell": {"a": 2.991, "c": 12.993}, "sites": [["Ti", "2g", 0, 0, 0.3459], ["Ti", "2h", "1/3", "2/3", 0.1665], ["Ga", "1a", 0, 0, 0], ["Si", "1d", "1/3", "2/3", 0.5], ["N", "2i", "2/3", "1/3", 0.2543]], "relaxed_in": "r²SCAN", "starting_structure": "a calculated one from the Open Quantum Materials Database"}, "ground_state": {"method": "r²SCAN", "program": "dft", "energy_above_hull_meV_per_atom": 45, "magnetic_order": "none"}, "notes_on_the_results": {"notes": ["The free electrons' plasma energy is 4.08 eV (4.6 across c and 2.9 along c). The plasmon is given for light polarised across c, where the crystal conducts best. That polarisation's ε₁ first rises through zero at 1.77 eV, but with an ε₂ of 19 that is too damped to count as a plasmon. The lowest zero that is sharp, or has little loss, is the plasmon at 15.89 eV.", "Up to 8 eV, the mean ε₂ of the transitions between bands has a local peak of 12 at 5.3 eV. For light polarised across c, the ε₂ of the transitions between bands is already over 1 at 0.3 eV, the lowest energy that is looked at, so no onset is given. A clear window, in which it stays under 1 just above the plasmon, is looked for only where the plasmon lies under 5 eV.", "At 633 nm, depending on the polarisation, it reflects 52% across c and 48% along c, a contrast of 5 points by the unrounded values.", "Between 0.5 and 5 eV, a small sphere of it in water absorbs with its most prominent peak at 3.96 eV, where its cross-section for each volume is 39 μm² per μm³ and ε is −0.24 + 7.6i for the polarisation that absorbs most. The sphere's plasmon needs ε₁ near −3.5 and a small ε₂.", "From 5.02 eV to 5.89 eV, ε₁ is negative for one polarisation and positive for another, and that is the widest of several such stretches. But to count as hyperbolic it has to be larger in size than ε₂ in both, and no such range is 0.05 eV wide. Within that stretch it comes nearest at 5.77 eV, where ε is −2.1 + 11i across c and 2.3 + 12i along c."]}, "run_times": {"this_property": ["r²SCAN single point with independent-particle optics (8 atoms, 900 k-points, 92 bands, k·p interpolation between the k-points): 61 s on 4 vCPUs (AMD EPYC)."]}}